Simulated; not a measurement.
{"formula": "Cr4RhIr", "space_group": "F-43m", "property": "orbital make-up of the electronic states", "method": {"name": "r²SCAN, with Löwdin's projections of the states", "program": "our DFT code", "known_error": "In our tests on 61 crystals, our DFT code and VASP agreed within 0.05 eV on a centre and 1 point on a share nine times in ten, but another choice of orbitals often changes a share by 10 to 60% of itself, and typically moves a centre by 0.1 eV, or by 0.3 for an early metal's d and 0.7 for a metal's p."}, "notes": ["Our DFT code projects the states on free atoms' orbitals, made orthogonal by Löwdin's method, and our own script averages over energy, so counts and shares are approximate.", "A shell's centre is the mean energy of the middle 80% of its filled states, over all its element's atoms, and its marks are the means around their 10% and 90% points. Its count includes its share of the bonds, so a formally empty shell has one too.", "Energies are from the Fermi level, and states are counted down to −12 eV, or −17 for Cr 3d. A shell may have gaps between its marks, so its centre is a mean and needn't be a level. Weight in a distant band can pull a mark far out, and the centre too.", "Densities of states are of both spins, and are converged to about 5%, except beside narrow peaks and in dips. Those at the Fermi level are averaged over about 0.1 eV, so beside a steep edge they take in its tail.", "The rest of the states lies in shells that aren't named, such as most elements' outer s, or in no orbital, as between the atoms. Most metals' empty p shells aren't projected on, so their neighbours' counts and shares take in part of that weight.", "These states are calculated without spin–orbit coupling, which would split Ir 5d.", "The remaining notes are on the crystal's structure and ground state.", "r²SCAN puts the magnetic metals Cr, Fe and Co too low in energy beside many of their compounds, so one that has been made can seem unstable, most of all where that element is among its competing phases."], "structure": {"cell": {"a": 6.629}, "sites": [["Cr", "16e", 0.6271, 0.6271, 0.6271], ["Rh", "4a", 0, 0, 0], ["Ir", "4c", 0.25, 0.25, 0.25]], "relaxed_in": "r²SCAN", "starting_structure": "a calculated one from the Alexandria database"}, "values": {"filled_shells": {"Cr 3d": {"electrons_per_atom": 5.2, "centre_eV": -2.58, "lower_mark_eV": -5.0, "upper_mark_eV": -0.7}, "Rh 4d": {"electrons_per_atom": 8.2, "centre_eV": -3.31, "lower_mark_eV": -5.4, "upper_mark_eV": -1.1}, "Ir 5d": {"electrons_per_atom": 7.9, "centre_eV": -3.7, "lower_mark_eV": -5.5, "upper_mark_eV": -1.3}}, "states_at_the_fermi_level_per_eV_per_atom": 0.54, "mean_states_per_eV_per_atom_in_ranges_from_the_fermi_level": {"−1.5 to 0 eV": 0.96, "−0.3 to 0 eV": 0.57, "0 to 0.3 eV": 0.72, "0 to 1.5 eV": 1.37}, "shares_at_the_fermi_level_percent": {"Cr 3d": 67, "Ir 5d": 14, "Rh 4d": 13, "the rest": 6}, "states_at_the_fermi_level_per_eV_per_atom_of_its_element": {"Cr 3d": 0.54, "Rh 4d": 0.41, "Ir 5d": 0.44}}, "ground_state": {"method": "r²SCAN", "program": "our DFT code", "energy_above_hull_meV_per_atom": 219, "magnetic_order": "none"}, "notes_on_the_results": {"notes": ["Within 1.5 eV of the Fermi level the density of states, per eV and atom and averaged over about 0.1 eV, is highest (2.46) at +1.05 eV. Within 1.5 eV of the Fermi level it is lowest (0.49) at −0.90 eV."]}, "run_times": {"this_property": ["Our DFT code, r²SCAN single point with density of states (6 atoms, 9×9×9 k-mesh, 17×17×17 k-mesh for the density of states): 27 s on 4 vCPUs (AMD EPYC)."]}}